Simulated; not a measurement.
{"formula": "Ca2PaS4", "space_group": "Pbam", "property": "relaxed structure and formation energy", "method": {"name": "r²SCAN", "program": "dft", "known_error": "On compounds of Pa to Cm in our tests, with or without rVV10, it missed over 50 measured formation enthalpies by 0.07 to 0.08 eV per atom and 147 volumes by 2.2% on average. Its competing phases and elements may have used any of our builds. Put on one zero, their energies agreed within 0.13 meV per atom in nine of ten, but about one magnetic run in fifty ended in another state."}, "notes": ["A learned potential took the relaxation's first steps, and DFT finished it. No distortion of lower symmetry was looked for, except any that an order of spins or orbitals brings, so the crystal may be unstable against one.", "The values with spin–orbit coupling rest on a further run, with no atom moved and the spins started along c. All the others leave it out. With Pa to Cm we haven't tested the coupling's effect on the formation energy against measurement, and it can differ much between functionals and between programs.", "The hull is built from a list of measured and predicted phases of these elements, in the same method. Most of those were relaxed by a learned potential and then loosely by DFT, which in a few left the potential's cell as it was.", "In our tests the cohesive energies of Th to Cm missed by up to 1 eV per atom.", "A label such as S1 counts that element's sites, in the structure's order.", "The formation energy is relative to fcc Ca, tetragonal Pa and orthorhombic S₈.", "Our list of phases has no other structure of this formula, so none was compared.", "Few compounds of Pa have been made, so a missing competing phase is likelier than usual.", "A partly filled 5f shell has several states in r²SCAN, and a calculation can end in one that is up to 0.1 eV per atom above the lowest, with another gap and another ranking of the magnetic orders.", "The moments on protactinium are the spins alone, without the orbital moment, which opposes the spin and is usually as large or larger. The real moments on protactinium, and their order, may be quite different, or they may vanish.", "Protactinium has no stable isotope, so this crystal is radioactive.", "Its gap is called direct or indirect in the zone of the magnetic cell, which is twice as large as the crystal's primitive cell and folds its bands. r²SCAN puts the filled 5f levels of protactinium too high and the empty ones too low, so the real gap may be much wider than r²SCAN's.", "With spin–orbit coupling a gap in r²SCAN is usually too narrow, so it needn't be nearer the real one than the gap without.", "r²SCAN can choose the wrong magnetic order, or give one to a crystal that really has none."], "structure": {"cell": {"a": 7.059, "b": 12.04, "c": 4.107}, "sites": [["Ca", "4g", 0.0848, 0.3159, 0], ["Pa", "2b", 0, 0, 0.5], ["S", "4g", 0.2502, 0.0425, 0], ["S", "4h", 0.1353, 0.7896, 0.5]], "relaxed_in": "r²SCAN", "before_relaxation": {"source": "a calculated one from the Alexandria database", "space_group": "Pbam", "cell": {"a": 7.077, "b": 12.073, "c": 4.07}, "sites": [["Ca", "4g", 0.0849, 0.3174, 0], ["Pa", "2b", 0, 0, 0.5], ["S", "4g", 0.2495, 0.0423, 0], ["S", "4h", 0.1338, 0.7904, 0.5]]}}, "values": {"formation_energy_eV_per_atom": -2.188, "energy_above_hull_meV_per_atom": 40, "cohesive_energy_eV_per_atom": 5.38, "band_gap_eV": 0.74, "gap_is_direct": true, "least_direct_gap_eV": 0.74, "density_g_per_cm3": 4.18, "volume_Å3_per_atom": 24.93, "magnetic_order": "antiferromagnetic", "kind_of_order_is_decided_in_this_method": true, "net_moment_μB_per_formula_unit": 0.0, "formation_energy_with_spin_orbit_eV_per_atom": -2.186, "band_gap_with_spin_orbit_eV": 0.63, "dimensions_of_bonding": 3, "is_polar": false, "nearest_neighbours_Å": {"Pa–S": 2.71, "Ca–S": 2.87}, "neighbours": {"Ca": "7 S (6 at 2.87 to 2.97 and 1 at 3.49 Å)", "Pa": "6 S (2 at 2.71 and 4 at 2.76 Å) [PaS₆ octahedron, angles 84 to 96°]", "S1": "2 Pa at 2.76 Å and 3 Ca (1 at 2.91, 1 at 2.97 and 1 at 3.49 Å)", "S2": "1 Pa at 2.71 Å and 4 Ca at 2.87 Å"}, "shortest_distances_of_other_pairs_Å": {"Ca–Ca": 3.87}, "lowest_mixture_of_other_formulas": [{"formula": "CaS", "space_group": "Fm-3m", "share_of_atoms": 0.571, "formation_energy_eV_per_atom": -2.461, "structure_is_from": "the Materials Project"}, {"formula": "PaS2", "space_group": "P-62m", "share_of_atoms": 0.429, "formation_energy_eV_per_atom": -1.915, "structure_is_by_analogy": true}], "energy_above_that_mixture_meV_per_atom": 40}, "notes_on_the_results": {"notes": ["Through its 7 S, Ca shares faces with 2 Ca, edges with 3 Ca and 4 Pa, and corners with 6 Ca and 2 Pa. Through its 6 S, Pa shares edges with 8 Ca and 2 Pa, and corners with 4 Ca.", "Spin–orbit coupling changes the gap by at most a third, and on average narrows the direct gaps by under a third of the least one, so the bands are taken not to be inverted by it."]}, "run_times": {"relaxation_and_ground_state": ["The learned potential PET-MAD, first guess at the structure, which DFT may not use (14 atoms): 25 s on 4 vCPUs (Intel Xeon).", "r²SCAN single point (14 atoms, 24 k-points, spin-polarised): 81 s on 4 vCPUs (Intel Xeon).", "r²SCAN single point, 13 runs (spin-polarised): from 33 s (14 atoms, 144 k-points, light settings) to 1.9 min (28 atoms, 90 k-points, light settings) on 16 vCPUs (Intel Xeon), summing to 13 min.", "r²SCAN relaxation, 3 runs (spin-polarised): from 2.6 min (14 atoms, 112 k-points, 7 steps) to 3.6 min (28 atoms, 36 k-points, 5 steps) on 16 vCPUs (Intel Xeon), summing to 9.2 min.", "r²SCAN single point (14 atoms, 144 k-points, light settings): 32 s on 4 vCPUs (Intel Xeon).", "r²SCAN single point with band energies, 3 runs (28 atoms, spin-polarised): from 1.9 min (18 k-points, bands at 12 k-points) to 3.8 min (72 k-points, bands at 74 k-points) on 16 vCPUs (Intel Xeon), summing to 7.6 min.", "r²SCAN+SOC single point with band energies, 2 runs (28 atoms, 18 k-points): 88 s (bands at 12 k-points) and 2.1 min (with a search for the band edges over many further k-points) on 16 vCPUs (Intel Xeon).", "Together these used 9.0 vCPU-hours."]}}